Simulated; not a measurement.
{"formula": "Pb3Mn5V2O16", "space_group": "P-3m1", "property": "electric field gradients and quadrupole couplings", "method": {"name": "r²SCAN+U (U = 1.7 eV on Mn and 1 eV on V)", "program": "dft", "known_error": "In our tests on 74 crystals, none a known magnet or with a U, 83 quadrupole couplings lay typically 10% from the measured ones, but small ones can be far off, and in four salts with nearly degenerate d orbitals Fe's Mössbauer splittings were mostly 1.6 to 3 times too large."}, "notes": ["The gradients are for atoms at rest. Vzz is the tensor's principal value of largest size. A coupling is the size of eQVzz/h, for the isotope's tabulated quadrupole moment Q (Stone, IAEA, INDC(NDS)-0833, 2021). A site's number counts its element's sites in the structure's order.", "Spin–orbit coupling is left out, which can move the gradients at and beside Pb. In our tests it moved some heavy elements' by next to nothing, and Bi's in Bi₂Se₃ by over half.", "We haven't compared a gradient at Pb1 and Pb2 with measurement, so the known error doesn't cover it.", "The gradients are those of the magnetic state, whose order, uneven filling of the orbitals or slight distortion can give a site a gradient or an asymmetry that the structure's symmetry forbids. Where it makes a site's atoms differ, the largest is given. An NQR line leaves out the hyperfine field of that order, which would split it.", "The remaining notes are on the crystal's structure and ground state.", "In our tests on oxides of divalent Mn or Ni, the gap in r²SCAN with a U was mostly too narrow, by up to 1.8 eV.", "r²SCAN+U can choose the wrong magnetic order, or give one to a crystal that really has none."], "caution": "Some of these results are doubtful; see the notes after them.", "structure": {"cell": {"a": 5.732, "c": 11.391}, "sites": [["Pb", "1a", 0, 0, 0], ["Pb", "2d", "1/3", "2/3", 0.2354], ["Mn", "2c", 0, 0, 0.3091], ["Mn", "3f", 0.5, 0, 0.5], ["V", "2d", "1/3", "2/3", 0.8628], ["O", "2d", "1/3", "2/3", 0.0088], ["O", "2d", "1/3", "2/3", 0.5844], ["O", "6i", 0.1664, 0.8336, 0.8168], ["O", "6i", 0.1773, 0.8227, 0.4071]], "relaxed_in": "r²SCAN+U (U = 1.7 eV on Mn and 1 eV on V)", "starting_structure": "a measured one from the Crystallography Open Database"}, "values": {"sites": {"Pb1": {"Vzz_1e21_V_per_m2": -25.9, "asymmetry": 0.0}, "Pb2": {"Vzz_1e21_V_per_m2": -25.8, "asymmetry": 0.0}, "Mn1": {"Vzz_1e21_V_per_m2": -1.37, "asymmetry": 0.0, "isotope": "55Mn", "quadrupole_coupling_size_MHz": 10.9, "highest_NQR_line_MHz": 3.28}, "Mn2": {"Vzz_1e21_V_per_m2": 2.62, "asymmetry": 0.28, "isotope": "55Mn", "quadrupole_coupling_size_MHz": 20.9, "highest_NQR_line_MHz": 6.17}, "V": {"Vzz_1e21_V_per_m2": 0.31, "asymmetry": 0.0, "Vzz_axis": "along c (towards a neighbouring O)", "isotope": "51V", "quadrupole_coupling_size_MHz": 0.394, "highest_NQR_line_MHz": 0.084}, "O1": {"Vzz_1e21_V_per_m2": 1.54, "asymmetry": 0.0, "isotope": "17O", "quadrupole_coupling_size_MHz": 0.956, "highest_NQR_line_MHz": 0.287}, "O2": {"Vzz_1e21_V_per_m2": -3.31, "asymmetry": 0.0, "isotope": "17O", "quadrupole_coupling_size_MHz": 2.05, "highest_NQR_line_MHz": 0.615}, "O3": {"Vzz_1e21_V_per_m2": -2.23, "asymmetry": 0.88, "isotope": "17O", "quadrupole_coupling_size_MHz": 1.38, "highest_NQR_line_MHz": 0.372}, "O4": {"Vzz_1e21_V_per_m2": -7.39, "asymmetry": 0.04, "isotope": "17O", "quadrupole_coupling_size_MHz": 4.57, "highest_NQR_line_MHz": 1.37}}}, "ground_state": {"method": "r²SCAN+U", "program": "dft", "energy_above_hull_meV_per_atom": 0, "magnetic_order": "ferromagnetic", "kind_of_order_is_decided_in_this_method": false}, "notes_on_the_results": {"notes": ["By Löwdin's projections, V's d orbitals hold 3.26 electrons, and dxy + dx²−y² − (dxz + dyz)/2 − dz² is −0.07, with z along the axis of Vzz. These counts move charge from anions to cations, so they compare only between sites with like neighbours, and to about 0.03 electron. A positive imbalance makes Vzz more positive, but uneven p orbitals, which aren't counted, often outweigh it.", "Where the asymmetry is near 1, Vzz's sign and axis say little.", "The remaining notes are on the crystal's structure and ground state.", "The magnetic order is undecided, since the lowest states are too close to rank with confidence."]}, "run_times": {"this_property": ["r²SCAN+U single point with electric field gradients (26 atoms, 196 k-points, spin-polarised): 45 s on 16 vCPUs (AMD EPYC).", "r²SCAN+U single point (26 atoms, 196 k-points, spin-polarised): 42 s on 16 vCPUs (AMD EPYC).", "Together these used 23 vCPU-minutes."]}}